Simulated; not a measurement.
{"formula": "La2Co2Ge2C", "space_group": "C2/m", "property": "electric field gradients and quadrupole couplings", "method": {"name": "r²SCAN", "program": "dft", "known_error": "In our tests on 74 crystals, none a known magnet or with a U, 83 quadrupole couplings lay typically 10% from the measured ones, but small ones can be far off, and in four salts with nearly degenerate d orbitals Fe's Mössbauer splittings were mostly 1.6 to 3 times too large."}, "notes": ["The gradients are for atoms at rest. Vzz is the tensor's principal value of largest size. A coupling is the size of eQVzz/h, for the isotope's tabulated quadrupole moment Q (Stone, IAEA, INDC(NDS)-0833, 2021).", "The gradients are those of the magnetic state, whose order, uneven filling of the orbitals or slight distortion can give a site a gradient or an asymmetry that the structure's symmetry forbids. Where it makes a site's atoms differ, the largest is given. An NQR line leaves out the hyperfine field of that order, which would split it.", "The remaining notes are on the crystal's structure and ground state.", "r²SCAN can give a metal moments that are too large, or that the real one lacks, and can choose the wrong order."], "caution": "Some of these results are doubtful; see the notes after them.", "structure": {"cell": {"a": 11.177, "b": 4.077, "c": 7.172, "beta": 127.87}, "sites": [["La", "4i", 0.4433, 0, 0.6988], ["Co", "4i", 0.1819, 0, 0.0718], ["Ge", "4i", 0.1849, 0, 0.7424], ["C", "2a", 0, 0, 0]], "relaxed_in": "r²SCAN", "starting_structure": "a calculated one from the Alexandria database"}, "values": {"sites": {"La": {"Vzz_1e21_V_per_m2": -5.86, "asymmetry": 0.98, "isotope": "139La", "quadrupole_coupling_size_MHz": 29.2, "highest_NQR_line_MHz": 5.61}, "Co": {"Vzz_1e21_V_per_m2": 3.64, "asymmetry": 0.66, "Vzz_axis": "at 28° to its shortest bond (to C)", "isotope": "59Co", "quadrupole_coupling_size_MHz": 37.0, "highest_NQR_line_MHz": 7.56}, "Ge": {"Vzz_1e21_V_per_m2": 9.2, "asymmetry": 0.13, "isotope": "73Ge", "quadrupole_coupling_size_MHz": 43.6, "highest_NQR_line_MHz": 7.26}, "C": {"Vzz_1e21_V_per_m2": -2.85, "asymmetry": 0.12}}}, "ground_state": {"method": "r²SCAN", "program": "dft", "energy_above_hull_meV_per_atom": 0, "magnetic_order": "antiferromagnetic"}, "notes_on_the_results": {"notes": ["By Löwdin's projections, Co's d orbitals hold 7.81 electrons, and dxy + dx²−y² − (dxz + dyz)/2 − dz² is +0.27, with z along the axis of Vzz. These counts move charge from anions to cations, so they compare only between sites with like neighbours, and to about 0.03 electron. A positive imbalance makes Vzz more positive, but uneven p orbitals, which aren't counted, often outweigh it.", "At La, Ge and C, a coarser mesh of k-points may change the gradient by up to a quarter, or by 0.04 × 10²¹ V/m² where it is small.", "Where the asymmetry is near 1, Vzz's sign and axis say little."]}, "run_times": {"this_property": ["r²SCAN single point with electric field gradients, 2 runs (14 atoms, spin-polarised): 1.8 min (784 k-points) and 1.8 min (360 k-points) on 16 vCPUs (AMD EPYC).", "r²SCAN single point (14 atoms, 360 k-points, spin-polarised): 92 s on 16 vCPUs (AMD EPYC).", "Together these used 83 vCPU-minutes."]}}